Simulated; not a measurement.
{"formula": "C9H6DyN3O7", "space_group": "P-1", "property": "band gap under pressure", "method": {"name": "r²SCAN+rVV10, from cells of slightly less and more volume with the shape and atoms relaxed, at 0 K", "program": "our DFT code", "known_error": "In our tests of r²SCAN on nine mostly stiff crystals without moments, the gap's dE/d ln V was on average 1.0 eV from the measured one and its dE/dP 7 meV per GPa, though a soft crystal's error per GPa can be many times that; none of those tests used our PAW files with 4f in the core."}, "notes": ["Its molecules, chains or layers are only weakly bound to one another, so the modulus, and any slope per GPa, is rough.", "With 4f held in the core, the band edges are those of the other electrons, and the real crystal may have a 4f level between them.", "The remaining notes are on the crystal's structure and ground state.", "Dy is calculated as trivalent, with its 4f electrons held in the core, so their moment and levels are left out. Its PAW file is pslibrary's, regenerated with an added f projector that was set by agreement with VASP.", "The gap in r²SCAN+rVV10 is usually too narrow, but the 4f levels that are left out, above all Pr's and Tb's, can really lie inside a wide gap, and make the real one narrower still."], "values": {"gap_slope_with_pressure_meV_per_GPa": 56.0, "gap_slope_with_log_volume_eV": -1.4, "least_direct_gap_slope_with_log_volume_eV": -1.03, "hydrostatic_bulk_modulus_GPa": 24.9}, "structure": {"cell": {"a": 6.988, "b": 7.724, "c": 10.147, "alpha": 92.06, "beta": 101.42, "gamma": 102.42}, "sites": [["Dy", "2i", 0.2141, 0.206, 0.0772], ["C", "2i", 0.0554, 0.8799, 0.2356], ["C", "2i", 0.0912, 0.5501, 0.9732], ["C", "2i", 0.1516, 0.7525, 0.4906], ["C", "2i", 0.1675, 0.0041, 0.3492], ["C", "2i", 0.2116, 0.9421, 0.4769], ["C", "2i", 0.3052, 0.0649, 0.5873], ["C", "2i", 0.3125, 0.292, 0.433], ["C", "2i", 0.3527, 0.2429, 0.5653], ["C", "2i", 0.4982, 0.0487, 0.9348], ["O", "2i", 0.0083, 0.9405, 0.1184], ["O", "2i", 0.0711, 0.684, 0.9109], ["O", "2i", 0.1844, 0.6814, 0.5994], ["O", "2i", 0.246, 0.4881, 0.9974], ["O", "2i", 0.4044, 0.1702, 0.9212], ["O", "2i", 0.4117, 0.0036, 0.1484], ["O", "2i", 0.474, 0.6105, 0.8081], ["N", "2i", 0.0003, 0.7103, 0.2503], ["N", "2i", 0.0528, 0.6539, 0.3747], ["N", "2i", 0.2229, 0.1768, 0.3268], ["H", "2i", -0.0133, 0.5224, 0.3809], ["H", "2i", 0.339, 0.0205, 0.6873], ["H", "2i", 0.3535, 0.43, 0.4114], ["H", "2i", 0.3794, 0.6603, 0.7449], ["H", "2i", 0.4185, 0.3426, 0.6494], ["H", "2i", 0.3975, 0.5545, 0.8731]], "relaxed_in": "r²SCAN+rVV10", "starting_structure": "a measured one from the Crystallography Open Database"}, "ground_state": {"method": "r²SCAN+rVV10", "program": "our DFT code", "energy_above_hull_meV_per_atom": 174, "band_gap_eV": 2.37, "magnetic_order_without_4f_moments": "none"}, "notes_on_the_results": {"notes": ["With 2% less and more volume (steps of 0.02 in ln V), and the shape and atoms relaxed, the pressure changes by +0.55 and −0.45 GPa, which is a bulk modulus of 24.9 GPa. Each 1% of volume changes a by 0.41%, b by 0.19% and c by 0.44%, and the angles too.", "The r²SCAN+rVV10 gap changes by +29 meV when squeezed and by −26 meV when stretched, so dE/d ln V is −1.40 eV and dE/dP is 56.0 meV per GPa.", "The least direct gap changes by +23 meV when squeezed and by −19 meV when stretched, so its dE/d ln V is −1.03 eV and its dE/dP is 41.5 meV per GPa.", "The remaining notes are on the crystal's structure and ground state.", "Its volume ends 5% smaller than in the measured structure from which it began. The calculation leaves out thermal and zero-point expansion."]}, "run_times": {"this_property": ["Our DFT code, r²SCAN+rVV10 relaxation in a fixed cell, 11 runs (52 atoms, 80 k-points): from 27 s (1 step) to 1.7 min (8 steps) on 16 vCPUs (AMD EPYC), summing to 13 min.", "Our DFT code, r²SCAN+rVV10 single point with band energies, 3 runs (52 atoms, 24 k-points): from 19 s (bands at 49 k-points) to 26 s (bands at 48 k-points) on 16 vCPUs (AMD EPYC), summing to 67 s.", "Together these used 3.9 vCPU-hours."]}}